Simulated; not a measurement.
{"material": "amorphous SiO₂/largely crystalline HfO₂ with an oxide layer of 75% Al and 25% Sc", "family": "dipole layers between amorphous silica and largely crystalline hafnia", "design": {"dopant": "Sc", "codopant": "Al", "share": 75}, "added_cations_1e14_per_cm2": {"Al": 5.44, "Sc": 1.81}, "method": "Learned potentials made this structure. NEP89 quenched the two films, and PET-MAD relaxed them, and then, with every mass set to 25 u, melted the middle of the stack at 5000 K, held it at 3200 K for 4.5 ps, cooled it to 1400 K in 9 ps and then to 100 K, and relaxed it. r²SCAN at 500 eV (PAW, Γ point, dipole correction) then relaxed it for up to 12 steps, towards 0.12 eV/Å. Atoms tagged 0 stayed where the potentials put them, and those tagged 2 moved as one body. The undoped stacks' and crystalline oxides' values were calculated beforehand in the DFT code, with the same PAW files. A threshold shift is the vacuum step of a blank, which is the same stack with a layer of HfO₂, less this stack's.", "check_against_measurements": "This method missed its check: for six elements, differences between mean shifts were 0.32 V off, where 0.25 was allowed and predicting no change gives 0.44. That supports a large change's direction, and not its size. The other quantities are unchecked. Measured with Al alone, in other stacks: +40 mV for each 10¹⁴/cm² (Suarez-Segovia et al., IEEE Electron Device Letters), and +0.12 V for 0.56 nm of its oxide (Zheng et al., IEEE Transactions on Electron Devices, 2022). Measured with Sc alone, in other stacks: −0.05 V for a whole film of its oxide, with fixed charge taken out (Adachi et al., ECS Transactions 11(4), 157, 2007).", "limits": "There is no silicon channel, gate metal or fixed charge, and the layer was put at the interface by hand. The potentials have no explicit long-range electrostatics. PET-MAD's energies favour large dipoles more than r²SCAN's do, so it probably exaggerates differences between layers. The slab's free faces can set its gap. The melt's height is fixed by an assumed volume for each oxide, which the added thickness mostly repeats.", "note": "This is one small glass. Its step scatters from glass to glass by 0.6 to 1.2 V, depending on the layer, so only the mean of many is a prediction. A state's shares are as the DFT code divides it among the atoms, and another division would give other shares.", "zero_of_the_shifts": "The blank only adds HfO₂ to HfO₂, which should shift nothing, yet its vacuum step lies 0.26 ± 0.05 V from that of the stack with no layer, for an unknown cause. So the zero of these shifts is unsure by about that much, and those from the blank were mostly more negative than the measured ones.", "threshold_shift_of_all_cells_V": {"mean": 0.098, "standard_error": 0.076, "cells": 128, "mean_from_the_stack_with_no_layer": 0.363}, "r2SCAN": {"vacuum_step_hafnia_less_silica_eV": 0.375, "slab_gap_eV": 3.243, "highest_filled_state_shares": {"O": 0.96, "Si": 0.0, "Hf": 0.03, "Al": 0.0, "Sc": 0.0}, "lowest_empty_state_shares": {"O": 0.62, "Si": 0.37, "Hf": 0.0, "Al": 0.01, "Sc": 0.0}, "threshold_shift_V": -1.343, "largest_force_left_eV_per_angstrom": 0.114, "dopants": {"Al": {"effective_coordination_number": 3.99, "oxygen_bond_angstrom": 1.786, "share_of_its_oxygens_on_Si": 0.5, "share_of_its_oxygens_on_Hf": 0.45}, "Sc": {"effective_coordination_number": 3.94, "oxygen_bond_angstrom": 1.993, "share_of_its_oxygens_on_Si": 0.44, "share_of_its_oxygens_on_Hf": 0.22}}, "Si_O_Si_bridges": 41, "oxygens_on_one_Si": 13, "O_O_bonds": 0}, "structure_from_the_learned_potentials": {"cell_angstrom": [10.5, 10.5, 29.0], "elements": "O O O Si O O Si O O Si Si Si O O Si Si O Si O Si O Si Si Si O O Si O Si O O O Si Si O O Si O O Si O O Si O O O O O O O O O O Si O Si Si O O Si O O O O O O O O Si O O O O Hf Hf O O O O O O O O Hf Hf O O Hf O O O Hf O O O O Hf Hf O O O O Hf O Hf O O O Hf O Hf Hf O O O O O Hf Hf Hf O O O Hf Hf O O Hf O Hf O O O Hf O Hf O O O O Hf O Hf O Al O O O Sc O Al Al O O O O O Al O O O Al Sc Al", "tags": "01101111001111000100001000001101110101111011110100001100111001111000101021211221222121121211111111222211122221221211122112212211122222112112221111111111111111111111", "positions_angstrom": [[9.99, 1.163, 5.627], [6.461, 1.112, 11.128], [2.596, 0.052, 12.23], [6.334, 0.602, 7.417], [10.153, 8.416, 9.67], [7.562, 5.403, 12.654], [8.245, 3.995, 12.148], [8.082, 9.548, 10.871], [8.33, 4.993, 8.12], [7.31, 4.896, 9.384], [10.412, 1.701, 9.522], [3.97, 8.442, 9.879], [8.806, 7.324, 11.741], [0.281, 2.97, 10.391], [10.016, 8.405, 8.008], [2.273, 7.023, 7.237], [2.165, 5.665, 6.339], [7.318, 6.676, 11.626], [5.89, 4.426, 8.703], [10.462, 2.546, 6.416], [2.137, 4.033, 8.409], [7.879, 7.685, 6.194], [3.473, 3.134, 11.395], [8.198, 4.75, 6.503], [9.816, 9.944, 7.507], [5.176, 10.099, 6.865], [4.969, 8.501, 7.087], [7.59, 0.715, 6.399], [6.1, 1.853, 12.555], [6.93, 6.304, 10.119], [8.616, 7.689, 7.632], [4.787, 2.816, 12.275], [0.702, 3.974, 11.539], [9.459, 8.734, 11.159], [2.608, 6.528, 8.762], [7.966, 3.972, 10.528], [9.007, 10.452, 6.182], [2.068, 3.397, 12.231], [3.632, 4.483, 10.462], [7.601, 0.425, 10.221], [3.209, 1.846, 10.421], [3.49, 7.952, 6.643], [3.725, 5.222, 14.755], [4.076, 5.926, 13.345], [8.902, 1.321, 9.923], [5.764, 0.783, 13.714], [8.546, 9.016, 5.43], [9.856, 4.119, 12.453], [6.987, 0.029, 8.782], [0.841, 7.789, 7.287], [8.214, 6.169, 5.66], [1.482, 3.083, 6.056], [4.032, 7.726, 11.236], [6.949, 8.12, 16.947], [6.249, 7.796, 6.349], [5.566, 3.624, 7.305], [2.391, 5.1, 9.61], [6.566, 9.72, 16.673], [0.957, 0.541, 9.993], [2.477, 4.132, 6.824], [10.492, 2.224, 7.999], [7.432, 2.79, 12.814], [6.32, 7.559, 12.538], [3.133, 9.767, 9.731], [4.762, 4.032, 15.193], [5.664, 2.043, 7.617], [4.088, 3.887, 6.676], [4.992, 8.235, 8.676], [2.428, 0.445, 10.698], [6.736, 4.058, 6.256], [1.167, 5.307, 10.67], [9.41, 3.754, 6.073], [3.597, 0.402, 21.556], [1.31, 0.634, 16.333], [2.185, 5.658, 22.041], [2.363, 4.242, 14.901], [3.302, 7.503, 18.157], [8.806, 2.16, 23.52], [8.808, 9.156, 23.522], [7.61, 5.539, 19.903], [1.07, 0.409, 21.755], [6.321, 3.91, 21.756], [0.748, 9.16, 23.567], [8.482, 7.464, 19.442], [10.101, 0.408, 23.148], [1.034, 4.2, 18.506], [6.312, 7.488, 18.333], [2.186, 9.158, 22.041], [1.781, 9.496, 14.942], [8.806, 5.66, 23.523], [2.328, 9.04, 19.987], [9.812, 4.137, 19.548], [7.154, 2.086, 20.006], [10.104, 2.233, 19.917], [8.537, 3.798, 18.057], [3.081, 10.081, 17.191], [9.911, 0.305, 19.603], [6.6, 3.681, 18.92], [8.849, 7.403, 21.563], [3.556, 9.156, 23.514], [8.849, 0.404, 21.565], [0.747, 2.159, 23.569], [8.676, 2.016, 16.827], [2.932, 1.305, 14.936], [2.84, 8.268, 16.225], [6.322, 0.411, 21.755], [3.596, 3.906, 21.558], [1.068, 3.908, 21.753], [4.849, 7.408, 23.142], [2.383, 5.795, 19.952], [7.437, 9.16, 22.048], [2.184, 2.16, 22.04], [7.577, 9.279, 19.936], [5.995, 2.159, 23.569], [4.901, 9.525, 19.389], [10.192, 8.727, 19.55], [7.799, 1.526, 15.245], [4.849, 0.408, 23.141], [10.101, 3.908, 23.147], [2.985, 3.825, 19.112], [2.405, 2.114, 19.971], [1.071, 7.408, 21.755], [6.322, 7.41, 21.757], [4.604, 7.621, 19.529], [4.849, 3.908, 23.142], [5.996, 5.658, 23.57], [10.137, 6.232, 19.372], [6.438, 0.496, 18.83], [6.652, 2.212, 17.535], [7.436, 2.16, 22.047], [3.554, 2.157, 23.511], [3.556, 5.66, 23.512], [0.749, 5.657, 23.567], [10.101, 7.408, 23.147], [7.962, 9.428, 14.124], [1.3, 7.433, 19.166], [3.598, 7.404, 21.556], [2.885, 2.969, 17.216], [10.1, 10.499, 15.572], [8.846, 3.907, 21.565], [7.436, 5.659, 22.049], [5.996, 9.161, 23.569], [3.128, 0.322, 19.167], [9.74, 7.74, 14.738], [10.006, 7.141, 16.362], [4.732, 1.497, 18.966], [6.649, 7.278, 15.619], [1.028, 0.424, 18.351], [0.986, 4.178, 16.465], [1.013, 7.752, 17.109], [3.48, 2.882, 15.56], [9.828, 9.449, 14.191], [4.073, 8.817, 14.092], [8.572, 7.815, 17.33], [3.427, 6.45, 15.765], [4.854, 4.605, 18.923], [0.155, 2.392, 16.33], [4.547, 7.544, 12.955], [10.246, 9.362, 12.412], [10.093, 5.451, 16.236], [8.568, 0.534, 18.166], [6.911, 0.097, 14.936], [7.84, 7.445, 14.128], [3.041, 10.287, 13.905]]}, "structure_after_r2SCAN": {"cell_angstrom": [10.5, 10.5, 29.0], "elements": "O O O Si O O Si O O Si Si Si O O Si Si O Si O Si O Si Si Si O O Si O Si O O O Si Si O O Si O O Si O O Si O O O O O O O O O O Si O Si Si O O Si O O O O O O O O Si O O O O Hf Hf O O O O O O O O Hf Hf O O Hf O O O Hf O O O O Hf Hf O O O O Hf O Hf O O O Hf O Hf Hf O O O O O Hf Hf Hf O O O Hf Hf O O Hf O Hf O O O Hf O Hf O O O O Hf O Hf O Al O O O Sc O Al Al O O O O O Al O O O Al Sc Al", "tags": "01101111001111000100001000001101110101111011110100001100111001111000101021211221222121121211111111222211122221221211122112212211122222112112221111111111111111111111", "positions_angstrom": [[9.99, 1.163, 5.627], [6.489, 1.11, 11.094], [2.762, 0.018, 12.004], [6.334, 0.602, 7.417], [10.237, 8.412, 9.629], [7.628, 5.504, 12.568], [8.247, 4.056, 12.127], [8.212, 9.59, 10.834], [8.33, 4.993, 8.12], [7.31, 4.896, 9.384], [10.39, 1.743, 9.518], [3.915, 8.445, 9.822], [8.918, 7.367, 11.666], [0.224, 3.048, 10.331], [10.016, 8.405, 8.008], [2.273, 7.023, 7.237], [2.165, 5.665, 6.339], [7.402, 6.763, 11.525], [5.89, 4.426, 8.703], [10.462, 2.546, 6.416], [2.137, 4.033, 8.409], [7.879, 7.685, 6.194], [3.469, 3.074, 11.305], [8.198, 4.75, 6.503], [9.816, 9.944, 7.507], [5.176, 10.099, 6.865], [4.969, 8.501, 7.087], [7.59, 0.715, 6.399], [6.13, 1.854, 12.514], [6.994, 6.348, 10.04], [8.616, 7.689, 7.632], [4.743, 2.708, 12.222], [0.7, 3.978, 11.518], [9.594, 8.784, 11.117], [2.608, 6.528, 8.762], [7.98, 3.986, 10.509], [9.007, 10.452, 6.182], [2.05, 3.29, 12.121], [3.65, 4.468, 10.439], [7.632, 0.43, 10.202], [3.233, 1.854, 10.231], [3.49, 7.952, 6.643], [4.076, 5.146, 14.503], [4.456, 5.844, 13.1], [8.878, 1.381, 9.879], [5.922, 0.752, 13.666], [8.546, 9.016, 5.43], [9.862, 4.128, 12.438], [6.987, 0.029, 8.782], [0.841, 7.789, 7.287], [8.214, 6.169, 5.66], [1.482, 3.083, 6.056], [3.999, 7.782, 11.197], [7.231, 8.059, 16.668], [6.249, 7.796, 6.349], [5.566, 3.624, 7.305], [2.404, 5.097, 9.613], [6.922, 9.686, 16.437], [0.935, 0.586, 9.958], [2.477, 4.132, 6.824], [10.492, 2.224, 7.999], [7.364, 2.896, 12.754], [6.444, 7.722, 12.369], [3.055, 9.736, 9.526], [5.113, 3.972, 14.989], [5.664, 2.043, 7.617], [4.088, 3.887, 6.676], [4.992, 8.235, 8.676], [2.455, 0.451, 10.517], [6.736, 4.058, 6.256], [1.195, 5.321, 10.682], [9.41, 3.754, 6.073], [4.013, 0.372, 21.182], [1.672, 0.728, 16.095], [2.601, 5.628, 21.666], [2.74, 4.143, 14.573], [3.638, 7.503, 17.721], [9.221, 2.13, 23.146], [9.223, 9.126, 23.147], [8.078, 5.492, 19.527], [1.486, 0.379, 21.381], [6.737, 3.88, 21.382], [1.164, 9.129, 23.193], [8.856, 7.404, 19.108], [10.517, 0.378, 22.774], [1.396, 4.212, 18.136], [6.599, 7.432, 18.038], [2.602, 9.128, 21.667], [1.804, 9.55, 14.597], [9.222, 5.63, 23.149], [2.818, 8.979, 19.602], [10.072, 4.118, 19.134], [7.565, 2.051, 19.615], [10.516, 2.25, 19.534], [8.853, 3.654, 17.632], [3.426, 10.044, 16.774], [10.337, 0.309, 19.293], [6.879, 3.433, 18.36], [9.265, 7.373, 21.189], [3.972, 9.126, 23.14], [9.265, 0.374, 21.19], [1.163, 2.129, 23.194], [9.115, 1.835, 16.407], [3.196, 1.27, 14.602], [3.085, 8.237, 15.88], [6.738, 0.381, 21.381], [4.012, 3.876, 21.183], [1.484, 3.878, 21.378], [5.265, 7.378, 22.768], [2.831, 5.815, 19.567], [7.853, 9.129, 21.674], [2.6, 2.129, 21.666], [7.941, 9.216, 19.577], [6.411, 2.129, 23.195], [5.284, 9.516, 18.993], [10.6, 8.714, 19.227], [8.2, 1.514, 14.799], [5.264, 0.377, 22.767], [10.517, 3.878, 22.772], [3.326, 3.806, 18.77], [2.829, 2.083, 19.614], [1.486, 7.378, 21.38], [6.738, 7.38, 21.383], [4.856, 7.626, 19.176], [5.265, 3.878, 22.767], [6.412, 5.628, 23.195], [10.524, 6.204, 18.941], [6.875, 0.36, 18.505], [7.039, 1.951, 17.066], [7.852, 2.13, 21.673], [3.97, 2.126, 23.137], [3.972, 5.63, 23.138], [1.165, 5.627, 23.193], [10.517, 7.378, 22.772], [8.324, 9.464, 13.956], [1.654, 7.423, 18.812], [4.014, 7.374, 21.182], [3.17, 2.739, 16.891], [10.318, 10.591, 15.549], [9.262, 3.877, 21.19], [7.852, 5.629, 21.675], [6.411, 9.131, 23.194], [3.588, 0.333, 18.79], [10.093, 7.76, 14.504], [10.302, 7.077, 16.089], [5.199, 1.504, 18.625], [6.884, 7.283, 15.314], [1.467, 0.422, 18.067], [1.335, 4.21, 16.122], [1.292, 7.729, 16.781], [3.819, 2.796, 15.26], [10.311, 9.495, 14.125], [4.145, 8.762, 13.944], [8.859, 7.736, 17.0], [3.63, 6.376, 15.449], [5.182, 4.476, 18.421], [0.528, 2.442, 15.959], [4.724, 7.526, 12.82], [10.488, 9.401, 12.277], [10.391, 5.406, 15.85], [8.974, 0.46, 17.893], [7.226, 0.102, 14.734], [8.195, 7.533, 13.91], [3.179, 10.258, 13.657]]}, "run_times": ["melt and quench of 2 cells with the learned potential PET-MAD, 64 runs (164 atoms): 2,439 to 7,395 s each on 4 vCPUs (AMD EPYC, Intel Xeon).", "r²SCAN relaxation, 128 runs (164 atoms): 96 to 941 s each on 16 vCPUs (AMD EPYC, Intel Xeon).", "HSE06 single point, 4 runs (164 atoms): 360 to 808 s each on 16 vCPUs (AMD EPYC, Intel Xeon)."]}